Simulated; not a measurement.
{"formula": "La2Au4ZnSn", "space_group": "P-3m1", "property": "relaxed structure and formation energy", "method": {"name": "r²SCAN", "program": "our DFT code", "known_error": "On alloys and other crystals with few anions or none in our tests, it missed measured formation enthalpies by 0.05 eV per atom and volumes by 1.5% on average. Its competing phases and elements may have used any of our builds. Put on one zero, their energies agreed within 0.13 meV per atom in nine of ten, but about one magnetic run in fifty ended in another state."}, "notes": ["A learned potential took the relaxation's first steps, and DFT finished it. No distortion of lower symmetry was looked for, except any that an order of spins or orbitals brings, so the crystal may be unstable against one.", "The values with spin–orbit coupling rest on a further run, with no atom moved. All the others leave it out. In our tests on six compounds, our DFT code and VASP differed by 0.01 eV per atom on average in the coupling's effect on the formation energy.", "The hull is built from a list of measured and predicted phases of these elements, in the same method. Most of those were relaxed by a learned potential and then loosely by DFT, which in a few left the potential's cell as it was.", "In our tests the cohesive energies of 22 transition metals missed by 0.4 eV per atom on average, and a compound carries its elements' errors in proportion.", "The states at the Fermi level are averaged over about 0.1 eV.", "A label such as Au1 counts that element's sites, in the structure's order.", "Our list of phases has no other structure of this formula, so none was compared.", "r²SCAN puts grey tin, the reference for Sn, about 0.1 eV per atom too far below white tin, the metal (against the real difference in Mehl et al., arXiv:2010.07168). So a metal's formation energy can be about 0.1 eV too high for each Sn atom, as our fit to measured intermetallics also finds, with a wide scatter. That changes its energy above the hull only where elemental Sn is a competing phase."], "values": {"formation_energy_eV_per_atom": -0.731, "energy_above_hull_meV_per_atom": 59, "cohesive_energy_eV_per_atom": 4.02, "band_gap_eV": 0.0, "states_at_fermi_level_per_eV_per_atom": 0.72, "unenhanced_sommerfeld_coefficient_mJ_per_K2_per_mol_of_atoms": 1.69, "density_g_per_cm3": 11.17, "volume_Å3_per_atom": 23.22, "magnetic_order": "none", "formation_energy_with_spin_orbit_eV_per_atom": -0.743, "band_gap_with_spin_orbit_eV": 0.0, "states_at_fermi_level_with_spin_orbit_per_eV_per_atom": 0.67, "dimensions_of_bonding": 3, "is_polar": false, "nearest_neighbours_Å": {"Au–Zn": 2.81, "Au–Sn": 2.91, "La–Au": 3.06}, "neighbours": {"La": "8 Au at 3.06 to 3.44 Å, 3 Zn at 3.63 Å and 3 Sn at 3.64 Å", "Au1": "3 Sn at 2.91 Å, 4 La (3 at 3.06 and 1 at 3.44 Å) and 4 Au (1 at 3.08 and 3 at 3.41 Å)", "Au2": "3 Zn at 2.81 Å, 4 Au (3 at 3.06 and 1 at 3.08 Å) and 4 La (1 at 3.10 and 3 at 3.21 Å)", "Zn": "6 Au at 2.81 Å and 6 La at 3.63 Å [distorted icosahedron]", "Sn": "6 Au at 2.91 Å and 6 La at 3.64 Å"}, "lowest_mixture_of_other_formulas": [{"formula": "La2Au6Zn3", "space_group": "R-3c", "share_of_atoms": 0.458, "formation_energy_eV_per_atom": -0.661, "structure_is_by_analogy": true}, {"formula": "LaAuSn", "space_group": "P6_3mc", "share_of_atoms": 0.375, "formation_energy_eV_per_atom": -0.956, "structure_is_from": "the Materials Project"}, {"formula": "LaAu3", "space_group": "P2_1/m", "share_of_atoms": 0.167, "formation_energy_eV_per_atom": -0.774, "structure_is_from": "our own calculations"}], "energy_above_that_mixture_meV_per_atom": 59}, "structure": {"cell": {"a": 4.721, "c": 9.622}, "sites": [["La", "2d", "1/3", "2/3", 0.2493], ["Au", "2d", "1/3", "2/3", 0.6069], ["Au", "2d", "1/3", "2/3", 0.9275], ["Zn", "1a", 0, 0, 0], ["Sn", "1b", 0, 0, 0.5]], "relaxed_in": "r²SCAN", "before_relaxation": {"source": "a calculated one from the Open Quantum Materials Database", "space_group": "P-3m1", "cell": {"a": 4.771, "c": 9.584}, "sites": [["La", "2d", "1/3", "2/3", 0.2483], ["Au", "2d", "1/3", "2/3", 0.605], ["Au", "2d", "1/3", "2/3", 0.9238], ["Zn", "1a", 0, 0, 0], ["Sn", "1b", 0, 0, 0.5]]}}, "notes_on_the_results": {"notes": ["The formation energy is relative to double hcp La, fcc Au, hcp Zn and grey Sn.", "No lower state came from starting with parallel or opposed spins."]}, "run_times": {"relaxation_and_ground_state": ["The learned potential PET-MAD, first guess at the structure, which DFT may not use (8 atoms): 10 s on 4 vCPUs (AMD EPYC).", "Our DFT code, r²SCAN single point, 8 runs (8 atoms): from 10 s (243 k-points, light settings) to 22 s (243 k-points, spin-polarised, light settings) on 4 vCPUs (AMD EPYC), summing to 2.1 min.", "Our DFT code, r²SCAN single point, 4 runs (16 atoms, 128 k-points, spin-polarised, light settings): 10 to 19 s each on 16 vCPUs (AMD EPYC), summing to 62 s.", "Our DFT code, r²SCAN relaxation, 2 runs (8 atoms): 6 s (243 k-points, 5 steps) and 10 s (540 k-points, 4 steps) on 16 vCPUs (AMD EPYC).", "Our DFT code, r²SCAN single point with band energies (8 atoms, 300 k-points, bands at 153 k-points): 12 s on 16 vCPUs (AMD EPYC).", "Our DFT code, r²SCAN single point with density of states (8 atoms, 108 k-points, 864-point k-mesh for the density of states): 14 s on 4 vCPUs (AMD EPYC).", "Our DFT code, r²SCAN+SOC single point with density of states (8 atoms, 108 k-points, 864-point k-mesh for the density of states): 20 s on 16 vCPUs (AMD EPYC).", "Together these used 39 vCPU-minutes."]}}